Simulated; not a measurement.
{"formula": "AgCrSnSe3", "space_group": "Cmcm", "property": "Bader charges", "method": {"name": "r²SCAN, with Bader's analysis of the density", "program": "our DFT code", "known_error": "In our tests on over 100 crystals, our DFT code's and VASP's mean charges of an element differed by 0.01 e in the median, and by about 0.3 e at most, in perchlorates, where our DFT code's match a calculation with all the electrons."}, "notes": ["A Bader charge is not an oxidation state: in a salt it's usually smaller, and in an alloy it also counts how the atoms share the space.", "Our own script averages the atoms' charges, and gives any maximum of the density on a bond between two like atoms of a non-metal or metalloid to those atoms.", "The values leave out spin–orbit coupling.", "The remaining notes are on the crystal's structure and ground state.", "r²SCAN can choose the wrong magnetic order, or give one to a crystal that really has none."], "caution": "The crystal's structure or ground state is in some doubt; see the notes after the results.", "values": {"mean_charges_e": {"Ag": 0.2, "Cr": 1.28, "Sn": 0.93, "Se": -0.8}, "mean_basin_volumes_Å3": {"Ag": 23.1, "Cr": 11.1, "Sn": 22.6, "Se": 28.4}}, "structure": {"cell": {"a": 3.771, "b": 14.63, "c": 10.288}, "sites": [["Ag", "4c", 0, 0.3225, 0.25], ["Cr", "4a", 0, 0, 0], ["Sn", "4c", 0, 0.6703, 0.25], ["Se", "4c", 0, 0.0372, 0.25], ["Se", "8f", 0, 0.3835, 0.0194]], "relaxed_in": "r²SCAN", "starting_structure": "a calculated one from the Open Quantum Materials Database"}, "ground_state": {"method": "r²SCAN", "program": "our DFT code", "energy_above_hull_meV_per_atom": 56, "magnetic_order": "antiferromagnetic"}, "notes_on_the_results": {"notes": ["The remaining notes are on the crystal's structure and ground state.", "Without a U, the gap in r²SCAN of a compound with moments on an open d shell can be several times too narrow."]}, "run_times": {"this_property": ["Our DFT code, r²SCAN single point with Bader charges (24 atoms, 216 k-points, spin-polarised): 2.2 min on 16 vCPUs (AMD EPYC)."]}}